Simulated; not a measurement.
{"material": "amorphous Sb₂₁S₇₉", "nominal_atomic_percent": {"S": 79.0, "Sb": 21.0}, "how_its_cells_were_made": "A learned potential (a NEP) cooled 6 melts of about 100 atoms (starting temperature 1200 K) at 0.7 K/ps, under 0.3 GPa, and another, PET-MAD, annealed them. VASP, in r²SCAN+rVV10 without spin, then relaxed each glass's atoms and volume at 0 K. The melts were cooled under a load, which was chosen to bring six trial glasses near their measured densities. So fast a quench leaves more disorder than a real glass has, and the composition may really crystallise or unmix.", "cell": "Number 6 of 6. One cell's values scatter about the glass's.", "atoms_in_the_cell": {"S": 77, "Sb": 20}, "structure": {"method": "A learned potential's quench, last relaxed in r²SCAN+rVV10 by our DFT code.", "cubic_cell_side_angstrom": 13.812, "positions_angstrom": {"S": [[12.9, 1.66, 0.63], [1.06, 12.58, 2.93], [13.57, 10.76, 8.34], [0.29, 1.36, 4.99], [3.69, 1.87, 9.97], [9.29, 10.27, 9.01], [13.81, 4.98, 13.45], [3.93, 2.58, 8.07], [1.54, 12.34, 13.53], [1.12, 7.44, 1.52], [1.12, 3.99, 7.08], [7.88, 2.14, 4.23], [7.96, 3.98, 9.57], [8.21, 8.49, 6.03], [7.66, 3.07, 5.98], [13.69, 5.86, 4.0], [8.24, 13.66, 9.48], [3.54, 12.08, 10.21], [1.83, 1.0, 10.03], [2.05, 9.44, 5.59], [10.27, 5.72, 6.87], [6.03, 7.15, 0.06], [6.34, 12.75, 2.9], [11.72, 12.76, 12.99], [8.14, 7.47, 11.21], [2.98, 9.49, 3.87], [2.59, 7.32, 2.78], [3.97, 3.7, 2.32], [0.42, 11.17, 10.25], [5.52, 10.3, 12.2], [3.93, 1.09, 3.89], [8.03, 4.21, 0.63], [5.83, 9.31, 9.04], [0.61, 2.71, 10.18], [6.99, 4.53, 12.75], [9.13, 1.6, 13.14], [13.5, 2.97, 8.43], [10.23, 13.57, 10.02], [4.03, 6.76, 10.78], [9.73, 0.12, 2.7], [8.89, 12.74, 5.93], [9.46, 5.39, 3.55], [1.57, 10.39, 0.24], [11.13, 4.03, 6.27], [0.1, 3.95, 3.16], [1.67, 3.77, 13.12], [11.54, 6.17, 10.39], [6.04, 6.11, 3.59], [1.68, 6.3, 4.63], [3.9, 12.36, 8.22], [3.5, 1.02, 13.4], [10.0, 9.14, 5.31], [11.24, 6.61, 0.01], [7.05, 12.63, 10.75], [10.2, 2.51, 7.43], [3.56, 8.72, 7.03], [5.15, 8.69, 1.13], [11.95, 10.03, 0.97], [5.48, 11.1, 5.55], [8.7, 8.51, 1.72], [9.9, 3.37, 9.25], [6.05, 10.38, 0.32], [11.93, 11.47, 4.31], [0.09, 7.47, 7.91], [12.16, 1.15, 4.37], [3.37, 0.06, 5.53], [12.55, 8.96, 8.3], [3.48, 12.97, 0.35], [9.23, 10.52, 12.53], [4.72, 7.55, 5.91], [6.58, 0.43, 1.49], [5.03, 3.92, 12.98], [2.79, 4.36, 8.09], [3.47, 3.16, 4.23], [5.22, 5.44, 9.79], [0.47, 7.92, 11.67], [2.35, 10.43, 10.39]], "Sb": [[10.84, 11.22, 10.8], [11.37, 1.17, 12.2], [9.51, 11.36, 4.02], [8.73, 13.32, 0.52], [0.25, 10.13, 2.4], [6.24, 9.03, 4.47], [7.62, 9.92, 10.76], [12.26, 3.9, 1.27], [2.15, 2.27, 1.29], [11.12, 7.99, 2.07], [7.45, 6.46, 9.13], [11.82, 8.09, 11.88], [0.15, 6.13, 10.03], [8.02, 5.68, 5.52], [12.19, 13.33, 2.48], [1.04, 12.88, 5.38], [6.24, 11.45, 7.93], [6.79, 13.76, 5.15], [7.75, 6.27, 1.98], [3.75, 6.02, 13.17]]}}, "density": {"method": "The volume that VASP's r²SCAN+rVV10 gave after the learned potential's quench.", "known_error": "It was about 4% under the measured density in 32 chalcogenide glasses and films.", "g_per_cm3": 3.09}, "thermal_conductivity": {"method": "Calculated by the harmonic theory of Allen and Feldman, in r²SCAN+rVV10 without spin, by our plane-wave PAW DFT code. That relaxed the cell's atoms again at its volume, to 0.003 eV/Å, and found its force constants by perturbation theory, at 300 eV and Γ. They were interpolated to 4×4×4 wavevectors. The long-ranged forces of the Born charges are left out in this cell, where the filled and empty levels at that k-point, which may be a defect's, lie within 0.5 eV, and the levels there are smeared by 0.05 eV. A mode's diffusivity sums its couplings to the others by the heat flux, and we gave that sum's delta function a Gaussian's standard deviation of 0.55 meV, which is four spacings of the lower half of the modes. The modes have Bose–Einstein statistics, and the structure is frozen at every temperature. Anharmonicity, the long free paths of sound waves, any electrons' heat and a film's interfaces are left out.", "known_error": "It usually reads low, and it failed its check on changes. For about 35 chalcogenide glasses and films at room temperature, it gave a median of about 0.75 of the measured value, and 0.6 to 1.15 for eight in ten. Most bulk selenides read about 0.7, as did Ge₂Sb₂Te₅, the best-measured film, while one laboratory's films and two Te-rich glasses mostly read high. It followed the changes among bulk Ge–Ga–Se glasses, but among like tellurides it did worse than assuming none. Other temperatures are unchecked, and many such glasses soften or crystallise below 600 K.", "cautions": ["Some of these results are doubtful; see the notes after them."], "at_300_k_w_per_m_k": 0.16, "along_x_y_and_z_at_300_k_w_per_m_k": [0.16, 0.178, 0.142], "by_temperature_w_per_m_k": {"100 K": 0.14, "150 K": 0.151, "200 K": 0.156, "250 K": 0.158, "300 K": 0.16, "400 K": 0.161, "500 K": 0.162, "600 K": 0.163}, "notes_on_the_results": {"cautions": ["In this cell, some interpolated modes away from Γ are imaginary, and are left out."]}}, "run_times": ["r²SCAN+rVV10 relaxation, perturbation theory and Allen–Feldman sums in our DFT code (97 atoms): 477 s on 16 vCPUs (AMD EPYC)."]}